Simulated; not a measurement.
{"formula": "MnCo2", "space_group": "I4/mmm", "property": "relaxed structure and formation energy", "method": {"name": "r²SCAN", "program": "dft", "known_error": "On magnetic metals in our tests, it missed measured formation enthalpies by 0.08 eV per atom and volumes by 2% on average. Its competing phases and elements may have used any of our builds. Put on one zero, their energies agreed within 0.13 meV per atom in nine of ten, but about one magnetic run in fifty ended in another state."}, "notes": ["A learned potential took the relaxation's first steps, and DFT finished it. No distortion of lower symmetry was looked for, except any that an order of spins or orbitals brings, so the crystal may be unstable against one.", "The hull is built from a list of measured and predicted phases of these elements, in the same method. Most of those were relaxed by a learned potential and then loosely by DFT, which in a few left the potential's cell as it was.", "In our tests the cohesive energies of 22 transition metals missed by 0.4 eV per atom on average, and a compound carries its elements' errors in proportion.", "The states at the Fermi level are averaged over about 0.1 eV.", "The formation energy is relative to antiferromagnetic δ-Mn (lower in r²SCAN than its usual form) and ferromagnetic fcc Co (lower in r²SCAN than its usual form).", "r²SCAN puts the magnetic metals Cr, Fe and Co too low in energy beside many of their compounds, so one that has been made can seem unstable, most of all where that element is among its competing phases. In our tests, the formation energies of CoSb, Co₂P, Zr₂Co, HfCo₂, FeGe, FeSi and Cr₃Si lay about 0.1 to 0.2 eV per atom above measured ones, but those of Pt's alloys with Cr or Fe (CrPt₃, FePt, FePt₃ and Fe₃Pt) lay about as far below.", "r²SCAN can give a metal moments that are too large, or that the real one lacks, and can choose the wrong order.", "r²SCAN's large moments on Mn made several metals' volumes over 5% too large in our tests."], "caution": "Some of these results are doubtful; see the notes after them.", "structure": {"cell": {"a": 2.853, "c": 8.674}, "sites": [["Mn", "2a", 0, 0, 0], ["Co", "4e", 0, 0, 0.3243]], "relaxed_in": "r²SCAN", "before_relaxation": {"source": "a calculated one from the Alexandria database", "space_group": "Immm", "cell": {"a": 2.463, "b": 3.501, "c": 7.419}, "sites": [["Mn", "2a", 0, 0, 0], ["Co", "4i", 0, 0, 0.3332]]}}, "values": {"formation_energy_eV_per_atom": -0.138, "energy_above_hull_meV_per_atom": 13, "cohesive_energy_eV_per_atom": 4.37, "band_gap_eV": 0.0, "states_at_fermi_level_per_eV_per_atom": 0.34, "unenhanced_sommerfeld_coefficient_mJ_per_K2_per_mol_of_atoms": 0.8, "density_g_per_cm3": 8.13, "volume_Å3_per_atom": 11.76, "magnetic_order": "ferromagnetic", "kind_of_order_is_decided_in_this_method": true, "net_moment_μB_per_formula_unit": 7.11, "dimensions_of_bonding": 3, "is_polar": false, "nearest_neighbours_Å": {"Co–Co": 2.39, "Mn–Co": 2.53}, "neighbours": {"Mn": "10 Co (8 at 2.53 and 2 at 2.81 Å) and 4 Mn at 2.85 Å", "Co": "8 Co (4 at 2.39 and 4 at 2.85 Å) and 5 Mn (4 at 2.53 and 1 at 2.81 Å)"}, "lowest_mixture_of_other_formulas": [{"formula": "Mn2Co", "space_group": "I4/mmm", "share_of_atoms": 0.5, "formation_energy_eV_per_atom": -0.227, "structure_is_from": "our own calculations"}, {"formula": "Co", "share_of_atoms": 0.5}], "energy_above_that_mixture_meV_per_atom": -25}, "notes_on_the_results": {"notes": ["The crystal's relaxation moved far from the starting structure.", "The crystal's relaxation began in space group Immm with 3 atoms in the primitive cell, and ended within 0.03 Å of the higher symmetry of space group I4/mmm.", "The crystal lies 13 meV per atom above another structure of this formula, one from our own calculations in space group Cmmm. That structure has a formation energy of −0.151 eV per atom and 11.6 Å³ per atom, and is listed with 6 atoms in its primitive cell. On its own mesh of k-points, that structure's gap is zero in r²SCAN."]}, "run_times": {"relaxation_and_ground_state": ["The learned potential PET-OMat, first guess at the structure, which DFT may not use (3 atoms): 10 s on 4 vCPUs (AMD EPYC).", "r²SCAN single point, 18 runs (spin-polarised): from 6 s (3 atoms, 243 k-points) to 34 s (6 atoms, 768 k-points, light settings) on 4 vCPUs, summing to 3.8 min.", "r²SCAN single point, 2 runs (spin-polarised): 10 s (6 atoms, 1,323 k-points) and 11 s (12 atoms, 432 k-points, light settings) on 16 vCPUs (AMD EPYC).", "r²SCAN relaxation, 2 runs (3 atoms, spin-polarised): 9 s (972 k-points, 4 steps) and 42 s (1,125 k-points, 11 steps) on 4 vCPUs (AMD EPYC).", "r²SCAN relaxation, 10 runs (spin-polarised): from 8 s (6 atoms, 540 k-points, 11 steps) to 39 s (12 atoms, 320 k-points, 8 steps) on 16 vCPUs (AMD EPYC), summing to 3.3 min.", "r²SCAN single point with band energies (3 atoms, 6,561 k-points, bands at 544 k-points, spin-polarised): 13 s on 16 vCPUs (AMD EPYC).", "Together these used 81 vCPU-minutes."]}}